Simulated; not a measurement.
{"formula": "SiC", "space_group": "R3m", "property": "large polarons", "method": {"name": "r²SCAN, by Fröhlich's model and Feynman's solution of it, from the band masses, the Born charges and the vibrations at Γ", "program": "dft", "known_error": "In our tests on six simple semiconductors and halides, the electrons' coupling lay within 20% of the value that follows from measurements in five (listed by Devreese, arXiv:cond-mat/0004497) and was half of it in CuCl (whose measured phonon we took from memory), and holes, edges of d or f bands and compounds of Pb, Bi or Po weren't tested."}, "notes": ["Masses are in electron masses, at the polar phonons' energy from each band edge, and α is the Fröhlich coupling. The model leaves out short-range forces, which can trap a carrier whatever its α.", "Here k is in the reciprocal vectors of the cell that is given.", "The remaining notes are on the crystal's structure and ground state.", "The gap in r²SCAN is typically 20 to 30% too narrow, by our tests."], "values": {"electron_frohlich_coupling": 0.465, "electron_polaron_binding_meV": 57, "electron_polaron_mass_m_e": 0.56, "hole_frohlich_coupling": 0.648, "hole_polaron_binding_meV": 79, "hole_polaron_mass_m_e": 1.6, "mean_longitudinal_polar_phonon_meV": 121}, "structure": {"cell": {"a": 3.079, "c": 60.41}, "sites": [["Si", "3a", 0, 0, 0], ["Si", "3a", 0, 0, 0.0834], ["Si", "3a", 0, 0, 0.2083], ["Si", "3a", 0, 0, 0.2917], ["Si", "3a", 0, 0, 0.4584], ["Si", "3a", 0, 0, 0.5833], ["Si", "3a", 0, 0, 0.7084], ["Si", "3a", 0, 0, 0.8333], ["C", "3a", 0, 0, 0.0312], ["C", "3a", 0, 0, 0.1146], ["C", "3a", 0, 0, 0.2395], ["C", "3a", 0, 0, 0.3229], ["C", "3a", 0, 0, 0.4896], ["C", "3a", 0, 0, 0.6147], ["C", "3a", 0, 0, 0.7397], ["C", "3a", 0, 0, 0.8646]], "relaxed_in": "r²SCAN", "starting_structure": "a measured one from the Crystallography Open Database"}, "ground_state": {"method": "r²SCAN", "program": "dft", "energy_above_hull_meV_per_atom": 0, "magnetic_order": "none"}, "notes_on_the_results": {"notes": ["ε∞ is 6.59 and ε₀ is 9.90, and 1/ε∞ − 1/ε₀, as a mean over directions, is 0.0507. The longitudinal polar modes that screen most lie at about 121 meV.", "Electrons, at the zone-boundary point k = (0.5, 0, 0.5): the conductivity mass is 0.50, and α uses ⟨√m⟩² = 0.75. Summed over the polar modes, α is 0.46, and with a mean phonon of 121 meV the length √(ħ/2mω) is 6.5 Å. The polaron is bound by 56.5 meV, and its mass is 0.56. With the band's anisotropy, the coupling adds to the polaron's mass, to first order, as α = 0.68 would in a round band. By direction and band, the masses run from about 0.22 to 19 or more, so one mass stands for them only roughly.", "Holes, at Γ: the conductivity mass is 1.5, and α uses ⟨√m⟩² = 1.5, over 3 bands. Summed over the polar modes, α is 0.65, and with a mean phonon of 121 meV the length √(ħ/2mω) is 4.7 Å. That is only a few atomic spacings, so the model's values are rough. The polaron is bound by 79.1 meV, and its mass is 1.6. By direction and band, the masses run from about 0.24 to 3.1 or more, so one mass stands for them only roughly.", "Each band within 0.12 eV of an edge is calculated out to 0.4 Å⁻¹ from it, and interpolated smoothly between the calculated directions. The conductivity mass is from the carriers' mean squared speed in those bands, by Boltzmann's weights. Their kT is set to two fifths of the phonons' energy, so that a parabolic band's current would be carried at that energy.", "For the coupling and the range of masses, a band is taken as a parabola in each direction, which understates α and the polaron's mass where it flattens further out. Where it doesn't reach the phonons' energy, the parabola is fitted where it comes nearest to that, and is rough. In the coupling, a split-off band counts by its Boltzmann factor at 300 K, or is left out if it's over 0.04 eV away and flat in some direction. A polaron's mass is the conductivity mass times the factor that Feynman's whole solution gives for the ellipsoid that best fits its band."]}, "run_times": {"this_property": ["r²SCAN DFPT Γ-point phonons, permittivity and Born charges with their ground state (16 atoms, 64 k-points, further k-points of its own for the field's response): 25 s on 16 vCPUs (AMD EPYC).", "r²SCAN single point with band energies (16 atoms, 64 k-points, bands at 98 k-points): 9 s on 16 vCPUs (AMD EPYC).", "r²SCAN single point with band energies (16 atoms, 64 k-points, bands at 56 k-points): 16 s on 4 vCPUs (AMD EPYC).", "r²SCAN single point with band energies (16 atoms, 64 k-points, bands at 169 k-points): 43 s on 4 vCPUs (Intel Xeon).", "Together these used 13 vCPU-minutes."]}}